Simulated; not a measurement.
{"film": "amorphous In–Ga–Zn oxide (In:Ga:Zn = 2:1:1)", "defect": "one added H", "method": "Plane-wave PAW DFT in VASP 6.6.1, with the potentials In_d, Ga_d_GW, Zn, O and H, at 450 eV, in a periodic amorphous cell of about 72 metal atoms, made self-consistent at the one k-point (¼, ¼, ¼). Each run begins with a rough one in PBEsol, which in a charged cell gives a BRMIX warning, as it starts from neutral atoms. Every run is a single point at a structure that r²SCAN relaxed in our DFT code, in a cell that a learned potential had quenched. A defect's structure is a minimum from a search about one site. It needn't be the lowest there, nor its charge the stable one. The cell has one defect for about 100 O, and a uniform background cancels any charge. Its O are matched to the perfect film's by the least movement, which also names any vacant site, and a distance from the defect is from the nearest of that site and its H. The O K edge is the absorption of X-rays by one O's 1s electron, in the dipole approximation, as the mean of three polarisations. The cell is made self-consistent, without spin, with a whole 1s electron or half of one taken from that O and from the cell, in the meta-GGA r²SCAN or LAK. With that density held, the empty levels are found at four special k-points. A line's energy is its level, plus the cost in total energy of the whole hole in the same functional, plus one constant for each method, which puts crystalline ZnO's highest peak at 537.6 eV, the median of seven published spectra, which span 1.1 eV. Lines are Gaussians, 1 eV wide at half height, and there are no vibrations or excitations of a second electron. Everything is for 528 to 548 eV. The edge is where the cross-section first reaches 0.25 Mb, the mean energy is weighted by it, and a peak is a maximum that stands out by 3% of the highest. An initial-state shift is the depth of r²SCAN's 1s level with no hole, less the mean in the perfect cell. For that, the levels of the half of the atoms that lie furthest from the defect are aligned with the perfect cell's. The O is the hydroxyl's, or at a vacancy the one within 4 Å whose level the vacancy changes most, up or down. It's compared with the O at the same site of the perfect film. A film's spectrum would be the mean over all its O. The initial-state shifts aren't corrected for the charged defect's periodic images or background. In, Ga and Zn count as bonded to O within 2.65, 2.35 and 2.5 Å, and to H within 2.45, 2.2 and 2.25, and H to O within 1.3.", "film's_making": "The film is modelled by 8 cubic, periodic and stoichiometric cells of 171 atoms, with no surface and no hydrogen of their own. A learned potential cooled each from a melt, at 10 K/ps from 1,900 to 700 K, at no pressure. r²SCAN relaxed the cells to zero pressure, though a cube keeps a shear stress of about 1 GPa, and aged them: it put a vacancy (neutral, and +2) or a proton at each O, or a hydride beside each metal atom, relaxed, undid that and relaxed again, and kept any form that was over 0.04 eV lower with no O–O or metal–metal bond. A wider search can still find lower ones. A sputtered or ALD film isn't made so, and its structure may differ.", "known_errors": "At three sites in r²SCAN with a whole hole, a 3×3×3 mesh in place of the four k-points changed the cross-section by 1% on average, and moved the edge and peaks by at most 0.1 eV, though a faint peak can come or go. No larger cell was tried, and no second code has repeated a spectrum.", "lab_check": "Six measured peaks of crystalline β-Ga₂O₃, In₂O₃ and Mg(OH)₂ were compared with our nearest ones. On the scale that we had fixed beforehand, from the highest peaks of ZnO and MgO, r²SCAN's with a whole hole were 1.0 eV off on average, or 30% of the peaks' spacing, which misses our bar of 15%. That matched different peaks of MgO, so after seeing the spectra we set the scale here on ZnO alone. On it the miss is 0.5 eV (15%) with a whole hole in either functional, which is no fresh test. Half a hole does as well on the oxides, but gives no separate first peak in the hydroxide. The heights weren't checked, and we found no measured spectrum of a film like these or of a defect.", "series": "O K edges: added H atoms in amorphous In–Ga–Zn oxide (In:Ga:Zn = 2:1:1)", "cell": {"name": "cell 3, site 146", "atoms_with_no_defect": "In36 Ga18 Zn18 O99", "side_Å": 13.0, "film's_density_g/cm³": 6.1}, "charge": "+1", "hydrogen_is": "a hydroxyl", "atoms_within_4_Å_of_the_defect_or_described_below,_by_their_numbers_in_this_cell,_xyz_in_Å": "H 171: 0.00 0.00 0.00; O 162: -0.07 0.72 -0.69; O 160: 0.20 -1.41 0.98; O 116: -2.07 0.68 1.12; Zn 62: -1.04 -0.30 -2.20; Ga 45: -1.50 2.05 0.03; In 4: 1.94 1.23 -1.15; Ga 46: 2.01 -1.71 0.70; O 146: 2.47 -0.82 -0.85; In 16: -1.09 -0.65 2.51; O 82: -2.21 -1.39 -1.21; In 18: -1.01 -2.80 -0.15; O 112: 2.47 1.69 0.90; O 119: 0.08 1.08 3.10; O 107: -2.48 1.60 -1.49; O 156: -0.38 3.38 0.66; O 102: 1.25 -3.23 -0.67; O 141: 2.59 -0.79 2.37; In 14: -3.59 0.02 -0.58; O 76: 0.13 -1.90 -3.12; O 123: -2.31 -2.27 1.73; In 5: 1.07 2.84 2.22; O 131: 1.28 3.20 -1.82; O 89: -0.78 0.85 -3.74; O 136: 1.96 0.88 -3.29", "O": "atom 162", "is": "a hydroxyl's O", "neighbours_(and_how_many_O_each_metal_has)": "Zn at 2.06 Å (5 O), Ga at 2.08 Å (5 O), In at 2.12 Å (6 O); H at 0.997 Å", "from_the_defect_Å": 1.0, "in_the_perfect_film": "Ga at 1.84 Å (4 O), Zn at 1.94 Å (4 O), In at 2.03 Å (6 O)", "moved_from_there_Å": 0.13, "initial-state_shift_in_r²SCAN_eV": 0.83, "of_which_the_change_from_the_perfect_film_eV": 1.36, "absorption_in_the_perfect_film": {"cross-section_in_Mb_at_every_0.5_eV_from_528_eV": {"r²SCAN, whole hole": "0.00 0.00 0.00 0.00 0.00 0.02 0.05 0.12 0.23 0.35 0.45 0.60 0.79 0.86 0.81 0.78 0.76 0.72 0.72 0.82 0.96 0.97 0.89 0.81 0.74 0.65 0.57 0.49 0.43 0.39 0.39 0.38 0.38 0.34 0.32 0.31 0.29 0.27 0.29 0.31 0.31", "r²SCAN, half a hole": "0.00 0.00 0.00 0.01 0.02 0.05 0.09 0.16 0.24 0.31 0.42 0.58 0.72 0.75 0.76 0.77 0.76 0.74 0.76 0.88 1.03 1.11 1.11 1.08 1.00 0.89 0.78 0.69 0.60 0.56 0.54 0.52 0.46 0.41 0.40 0.36 0.32 0.33 0.35 0.34 0.36", "LAK, whole hole": "0.00 0.00 0.00 0.00 0.01 0.02 0.05 0.12 0.23 0.34 0.44 0.59 0.78 0.85 0.81 0.76 0.73 0.70 0.69 0.78 0.92 0.94 0.86 0.77 0.72 0.64 0.55 0.47 0.42 0.39 0.38 0.38 0.37 0.34 0.31 0.31 0.29 0.27 0.29 0.31 0.31"}, "peaks_in_eV_(and_Mb)": {"r²SCAN, whole hole": "534.4 (0.86), 538.3 (0.99)", "r²SCAN, half a hole": "538.7 (1.12)", "LAK, whole hole": "534.4 (0.85), 538.3 (0.95)"}, "edge_eV": {"r²SCAN, whole hole": 532.09, "r²SCAN, half a hole": 532.08, "LAK, whole hole": 532.08}, "mean_energy_eV": {"r²SCAN, whole hole": 538.75, "r²SCAN, half a hole": 539.12, "LAK, whole hole": 538.74}}, "absorption_with_the_defect": {"cross-section_in_Mb_at_every_0.5_eV_from_528_eV": {"r²SCAN, whole hole": "0.00 0.00 0.00 0.00 0.00 0.00 0.00 0.00 0.01 0.02 0.05 0.12 0.22 0.34 0.50 0.76 0.95 0.98 1.11 1.24 1.15 1.10 1.16 1.24 1.30 1.24 1.05 0.87 0.71 0.52 0.37 0.31 0.31 0.29 0.28 0.27 0.27 0.26 0.26 0.25 0.26", "r²SCAN, half a hole": "0.00 0.00 0.00 0.00 0.00 0.00 0.00 0.01 0.02 0.04 0.08 0.14 0.20 0.28 0.46 0.66 0.74 0.73 0.76 0.85 0.88 0.89 0.96 1.08 1.33 1.59 1.72 1.73 1.40 0.92 0.63 0.55 0.48 0.43 0.39 0.36 0.33 0.32 0.30 0.31 0.32", "LAK, whole hole": "0.00 0.00 0.00 0.00 0.00 0.00 0.00 0.00 0.00 0.02 0.05 0.10 0.20 0.31 0.46 0.72 0.95 1.00 1.15 1.28 1.16 1.08 1.11 1.15 1.21 1.19 1.03 0.86 0.72 0.56 0.40 0.31 0.30 0.29 0.28 0.27 0.27 0.27 0.26 0.26 0.26"}, "peaks_in_eV_(and_Mb)": {"r²SCAN, whole hole": "537.5 (1.24), 540.0 (1.30)", "r²SCAN, half a hole": "541.3 (1.75)", "LAK, whole hole": "537.5 (1.28), 540.2 (1.22)"}, "edge_eV": {"r²SCAN, whole hole": 534.15, "r²SCAN, half a hole": 534.36, "LAK, whole hole": 534.25}, "mean_energy_eV": {"r²SCAN, whole hole": 539.58, "r²SCAN, half a hole": 540.33, "LAK, whole hole": 539.61}}, "change_from_the_perfect_film_eV": {"edge": {"r²SCAN, whole hole": 2.05, "r²SCAN, half a hole": 2.28, "LAK, whole hole": 2.18}, "mean energy": {"r²SCAN, whole hole": 0.83, "r²SCAN, half a hole": 1.21, "LAK, whole hole": 0.87}}, "run_times": ["r²SCAN ground state, with core levels and field gradients, in VASP, 2 runs (171 to 172 atoms): 623 to 769 s each on 16 vCPUs (AMD EPYC, Intel Xeon).", "r²SCAN single point with a core hole, and its absorption at that density, in VASP, 2 runs (171 to 172 atoms): 2,173 to 2,746 s each on 16 vCPUs (AMD EPYC).", "r²SCAN single point with half a core hole, and its absorption at that density, in VASP, 2 runs (171 to 172 atoms): 2,291 to 2,292 s each on 16 vCPUs (AMD EPYC).", "LAK single point with a core hole, and its absorption at that density, in VASP, 2 runs (171 to 172 atoms): 2,271 to 2,321 s each on 16 vCPUs (AMD EPYC, Intel Xeon).", "LAK ground state, with core levels and field gradients, in VASP, 2 runs (171 to 172 atoms): 622 to 653 s each on 16 vCPUs (AMD EPYC, Intel Xeon)."]}